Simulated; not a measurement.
{"formula": "Cu3PSe4", "space_group": "P-43m", "property": "band gap", "method": {"name": "HSE06, without phonons or spin–orbit coupling", "program": "dft", "known_error": "In our tests HSE06 closed several narrow gaps, of up to 0.3 eV, and an optical one of 0.75 eV. A zero can also be false where the real crystal has a lower symmetry."}, "notes": ["The calculation keeps the crystal's symmetry, so it could miss a gap that needs orbitals or charges to order, or atoms to pair.", "The remaining notes are on the crystal's structure and ground state.", "r²SCAN puts Cu's and Ag's filled d levels too high, so such a compound's gap is typically 0.6 to 1.1 eV too narrow, and can close."], "structure": {"cell": {"a": 5.474}, "sites": [["Cu", "3c", 0, 0.5, 0.5], ["P", "1a", 0, 0, 0], ["Se", "4e", 0.2454, 0.2454, 0.2454]], "relaxed_in": "r²SCAN", "starting_structure": "a calculated one from the Open Quantum Materials Database"}, "values": {"band_gap_eV": 0.0}, "measured": ["Measured on Cu3PSe4 (Pmn21): band gap 1.35 eV (optical band gap).", "Measured on Cu3PSe4 (Pmn21): optical gap 1.4 eV (at room temperature, by diffuse reflectance, on a powder)."], "ground_state": {"method": "r²SCAN", "program": "dft", "energy_above_hull_meV_per_atom": 35, "band_gap_eV": 0.0, "magnetic_order": "none"}, "notes_on_the_results": {"notes": ["The valence and conduction bands overlap, by at least 0.47 eV.", "The remaining notes are on the crystal's structure and ground state.", "The crystal lies 35 meV per atom above another structure of this formula, a measured one (COD 1531879) in space group Pmn2_1."]}, "run_times": {"this_property": ["HSE06 single point with band energies (8 atoms, 5×5×5 k-mesh, bands at 7 k-points): 2.4 min on 16 vCPUs (AMD EPYC).", "HSE06 single point (8 atoms, 5×5×5 k-mesh): 32 s on 16 vCPUs (AMD EPYC).", "Together these used 47 vCPU-minutes."]}}